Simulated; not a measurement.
{"formula": "FeP3O11", "space_group": "C2/c", "property": "Bader charges", "method": {"name": "r²SCAN+U (U = 2.5 eV on Fe), with Bader's analysis of the density", "program": "our DFT code", "known_error": "In our tests on over 100 crystals, our DFT code's and VASP's mean charges of an element differed by 0.01 e in the median, and by about 0.3 e at most, in perchlorates, where our DFT code's match a calculation with all the electrons."}, "notes": ["Sites are numbered by element in the order of the structure's list, and are given only where an element's atoms differ by 0.05 e or more.", "A Bader charge is not an oxidation state: in a salt it's usually smaller, and in an alloy it also counts how the atoms share the space.", "Our own script averages the atoms' charges, and gives any maximum of the density on a bond between two like atoms of a non-metal or metalloid to those atoms.", "The remaining notes are on the crystal's structure and ground state.", "In our tests on oxides, the gap in r²SCAN with a U missed measured ones by 0.5 eV on average, and was about as often too wide as too narrow.", "r²SCAN+U can choose the wrong magnetic order, or give one to a crystal that really has none."], "structure": {"cell": {"a": 12.138, "b": 7.691, "c": 9.077, "beta": 108.86}, "sites": [["Fe", "4c", 0.25, 0.25, 0], ["P", "4e", 0, 0.6806, 0.25], ["P", "8f", 0.1651, 0.4097, 0.2941], ["O", "4e", 0, 0.1815, 0.25], ["O", "8f", 0.0775, 0.4506, 0.686], ["O", "8f", 0.0781, 0.2224, 0.8858], ["O", "8f", 0.083, 0.29, 0.3632], ["O", "8f", 0.2179, 0.3085, 0.1955], ["O", "8f", 0.241, 0.5023, 0.9379]], "relaxed_in": "r²SCAN+U (U = 2.5 eV on Fe)", "starting_structure": "a calculated one from the Alexandria database"}, "values": {"mean_charges_e": {"Fe": 2.11, "P": 3.86, "O": -1.24}, "charges_of_unlike_sites_e": {"O1": 0.03, "O2": -1.59, "O3": -1.49, "O4": -0.81, "O5": -1.5, "O6": -1.47}, "mean_basin_volumes_Å3": {"Fe": 7.4, "P": 3.0, "O": 15.7}}, "ground_state": {"method": "r²SCAN+U", "program": "our DFT code", "energy_above_hull_meV_per_atom": 129, "magnetic_order": "antiferromagnetic"}, "notes_on_the_results": {"notes": ["The basins leave out 6% of the cell, where the density is under 0.001 electrons per bohr³."]}, "run_times": {"this_property": ["Our DFT code, r²SCAN+U single point with Bader charges (30 atoms, 108 k-points, spin-polarised): 89 s on 16 vCPUs (AMD EPYC)."]}}